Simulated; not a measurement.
{"formula": "Si", "space_group": "P6_3/mmc", "property": "point defect", "of": {"defect": "interstitial Cu"}, "method": {"name": "DD-RSH-CAM supercell at one k-point, with the atoms held where r²SCAN left them after a search in PBEsol, and corrected for its size", "program": "VASP 6.6.1, with our DFT code for the band gap and the permittivities, and pydefect 0.10.1 for the correction", "known_error": "This sort of defect wasn't checked systematically, but donors' levels deeper than 0.1 eV were 0.4 eV from measured ones on average, and anion vacancies' 0.2 eV."}, "notes": ["Charges from +3 to −1 were calculated, in a supercell of 48 atoms whose images lie 9.9 Å apart. There, at one mean-value k-point, away from Γ, VASP relaxed twelve defect structures with PBEsol, and then, with r²SCAN, the best at each charge that the defect held. A relaxation stops, often at its first step in the second functional, once it is predicted to gain under 4 meV more in the first or 8 meV in the second, and that gain is counted. One that runs out of steps may have up to 50 meV left. The size correction (after Kumagai and Oba) uses a static permittivity of 11.4 to 12.3 by axis.", "Where Cu has a partly filled d or f shell, its levels are less sure, since its structures and spins are r²SCAN's, and a hybrid too can misplace such a shell.", "Each charge's spin was chosen in PBEsol, at a k-point that splits degenerate levels, so a higher one may be the true one. Only the nearest neighbours are listed, so longer bonds may be left out."], "caution": "The crystal's structure or ground state is in some doubt; see the notes after the results.", "values": {"host_band_gap_eV": 0.91, "stable_charges": [1, 0], "transition_levels": [{"charges": "+1/0", "above_valence_band_eV": 0.67, "below_conduction_band_eV": 0.24}]}, "measured": ["Measured on Si (Fd-3m): defect level below the conduction band 0.15 eV (for Cu, donor, interstitial Cu)."], "structure": {"cell": {"a": 3.833, "c": 6.341}, "sites": [["Si", "4f", "1/3", "2/3", 0.0631]], "relaxed_in": "r²SCAN", "starting_structure": "a calculated one from the Materials Project"}, "ground_state": {"method": "r²SCAN", "program": "our DFT code", "energy_above_hull_meV_per_atom": 13, "magnetic_order": "none"}, "notes_on_the_results": {"notes": ["VASP then ran DD-RSH-CAM on three of the defect's structures and on the perfect cell, with the atoms held. Those are the states that were stable in r²SCAN or might become so, and the hybrid hasn't tested any other charge. The valence-band top is the perfect cell's highest level, moved by r²SCAN's step from its k-point to the true top, and the gap of 0.9 eV is DD-RSH-CAM's by our DFT code. DD-RSH-CAM's share of exact exchange falls from 100% at short range to 8% at long range, which is the inverse of the crystal's electronic permittivity, and is half way between at 0.4 Å.", "As the Fermi level rises through the gap, the defect's charge goes from +1 to 0. (+1/0) lies 0.67 eV above the valence-band top and 0.24 eV below the conduction-band bottom. No negative state was found to be stable in the gap (though the crossing (0/−1) lies only 0.14 eV inside the conduction band).", "Counting from the valence-band top, the study from r²SCAN's energies, in HSE06's gap of 1.0 eV, has (+1/0) at 0.83 eV. That puts (+1/0) 0.14 eV below HSE06's conduction-band bottom.", "At a charge of +1, it has 6 Si at 2.34 Å. At a charge of 0, with one unpaired electron and 34% of the atoms' spin on one Cu, it has 12 Si at 2.52 to 2.99 Å.", "The remaining notes are on the crystal's structure and ground state.", "Another structure of this formula, a measured one (COD 4104917) in space group Fd-3m, lies 13 meV per atom below the crystal.", "At its size, the gap in r²SCAN is typically 20 to 40% too narrow, by our tests, and can be under half the real one."]}, "run_times": {"this_property": ["Our DFT code, r²SCAN DFPT permittivity and Born charges with their ground state (4 atoms, 320 k-points, 1,568-point k-mesh for the density and further k-points of its own for the field's response): 56 s on 4 vCPUs (AMD EPYC).", "Our DFT code, RPA@r²SCAN dielectric matrix at one q-point with its ground state (4 atoms, 2×2×2 k-mesh, 724 empty bands, 150 eV screening cutoff): 6 s on 4 vCPUs (AMD EPYC).", "Our DFT code, DD-RSH-CAM single point (4 atoms, 245 k-points): 8 s on 16 vCPUs (AMD EPYC).", "Our DFT code, DD-RSH-CAM's screened stand-in single point with band energies (4 atoms, 245 k-points, bands at 2 k-points): 14 s on 16 vCPUs (AMD EPYC).", "Our DFT code, r²SCAN single point (4 atoms, 144 k-points): 10 s on 4 vCPUs (Intel Xeon).", "Our DFT code, HSE06 single point with band energies (4 atoms, 245 k-points, bands at 2 k-points): 12 s on 16 vCPUs (AMD EPYC).", "Our DFT code, r²SCAN single point with band energies (4 atoms, 320 k-points, bands at 4 k-points): 13 s on 4 vCPUs (Intel Xeon).", "Our DFT code, r²SCAN DFPT Γ-point phonons, permittivity and Born charges with their ground state (4 atoms, 320 k-points, 1,568-point k-mesh for the density and further k-points of its own for the field's response): 2.9 min on 4 vCPUs (Intel Xeon).", "pydefect, finite-size charge corrections, 14 runs: 1 to 3 s each on 4 vCPUs, summing to 25 s.", "Its runs, timed or not, include those on the perfect crystal, and the semilocal search for the defect's structures."]}}